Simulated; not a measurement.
{"formula": "BaCdOTe", "space_group": "P6_3mc", "property": "refractive index and optical absorption", "method": {"name": "r²SCAN+rVV10 by independent particles, moved to HSE06's gap, without excitons, local fields, phonons or spin–orbit coupling", "program": "dft", "known_error": "In our tests on 54 crystals with direct gaps over 1.2 eV, it missed the refractive index measured below the gap by 3% on average, while Abbe numbers were about a quarter too high, and absorption near the edge was often only half the measured."}, "notes": ["If p, d or f levels of Te form a band edge, spin–orbit coupling mixes them, which can shrink the spread between polarisations.", "The onsets share the error of HSE06's gap. In our tests on 150 semiconductors to which it gave 1 to 4 eV, HSE06 missed the measured gap by 0.3 eV on average, and was up to about 1 eV too narrow in ionic ones.", "The remaining notes are on the crystal's structure and ground state.", "The gap of an oxide of Zn, Cd, In or tetravalent Sn in r²SCAN+rVV10 is often half the real one.", "With spin–orbit coupling a gap in r²SCAN+rVV10 is usually too narrow, so it needn't be nearer the real one than the gap without."], "caution": "Some of these results are doubtful; see the notes after them.", "structure": {"cell": {"a": 4.436, "c": 13.067}, "sites": [["Ba", "2b", "1/3", "2/3", 0], ["Cd", "2a", 0, 0, 0.2062], ["O", "2a", 0, 0, 0.0438], ["Te", "2b", "1/3", "2/3", 0.2957]], "relaxed_in": "r²SCAN+rVV10", "starting_structure": "a calculated one from the Alexandria database"}, "values": {"refractive_index_at_long_wavelengths": 2.33, "electronic_permittivity": 5.44, "refractive_index_at_589_nm": 2.5, "refractive_index_at_589_nm_by_polarisation": {"across c": 2.57, "along c": 2.35}, "birefringence_at_long_wavelengths": 0.149, "birefringence_at_589_nm": 0.223, "abbe_number": null, "onset_of_direct_absorption_at_1_per_μm_eV": 2.61, "onset_above_band_gap_eV": 0.03, "onset_of_direct_absorption_at_10_per_μm_eV": 3.3, "direct_absorption_at_589_nm_per_μm": 0, "efficiency_of_an_ideal_solar_cell_0.5_μm_thick_by_direct_absorption_percent": 10.0}, "ground_state": {"method": "r²SCAN+rVV10", "program": "dft", "energy_above_hull_meV_per_atom": 0, "magnetic_order": "none"}, "notes_on_the_results": {"notes": ["Every transition is moved up by 0.46 eV, which makes the least direct gap 2.58 eV, as in HSE06. That is also its band gap.", "The transition across r²SCAN+rVV10's least direct gap, at Γ, is allowed: its Kane energy 2|p|²/m is 6.31 eV, as a mean over polarisations (9.5 across c and 0.00 along c). That is summed over the 2 transitions within about 0.03 eV of the lowest.", "Some polarisation reaches 1 per μm at 2.59 eV, and at 3.15 eV all of them do, a spread of 0.55 eV. By axis, it is first reached at 2.59 eV across c and 3.15 eV along c.", "Up to 10 eV, the mean ε₂, smoothed by 0.1 eV, has peaks of 8.9 at 5.0 eV and 10 at 6.3 eV.", "The mean index rises by 0.1916 from 656 to 486 nm, for an Abbe number of 7.8, which doesn't count, since the crystal absorbs at or near those wavelengths.", "Sunlight (AM1.5G) offers 5.3 mA/cm² above the band gap of 2.58 eV, of which a film 500 nm thick on a mirror, with no reflection at its front, absorbs 4.8. With only the radiative loss of a perfect absorber with that gap, a film's efficiency would be 10.0%.", "Spin–orbit coupling, which is left out, narrows the least direct gap by 0.28 eV, and may move the onsets by as much."]}, "run_times": {"this_property": ["HSE06 single point (8 atoms, 50 k-points): 25 s on 16 vCPUs (Intel Xeon).", "r²SCAN+rVV10 single point with independent-particle optics (8 atoms, 147 k-points, 103 bands, k·p interpolation between the k-points): 27 s on 4 vCPUs (AMD EPYC).", "r²SCAN+rVV10 single point with independent-particle optics (8 atoms, 147 k-points, 1 k-point for the optics, 26 empty bands): 34 s on 4 vCPUs (Intel Xeon).", "Together these used 11 vCPU-minutes."]}}